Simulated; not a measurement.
{"formula": "TiCl3", "space_group": "P6_3/mcm", "property": "relaxed structure and formation energy", "method": {"name": "r²SCAN+U+rVV10 (U = 1.4 eV on Ti)", "program": "our DFT code", "known_error": "On oxides and halides with a U in our tests, it missed measured formation enthalpies by 0.03 eV per atom and volumes by 2% on average. Its competing phases and elements may have used any of our builds. Put on one zero, their energies agreed within 0.13 meV per atom in nine of ten, but about one magnetic run in fifty ended in another state."}, "notes": ["A learned potential took the relaxation's first steps, and DFT finished it. No distortion of lower symmetry was looked for, except any that an order of spins or orbitals brings, so the crystal may be unstable against one.", "The hull is built from a list of measured and predicted phases of these elements, in the same method. Most of those were relaxed by a learned potential and then loosely by DFT, which in a few left the potential's cell as it was.", "The energies of the metals with a U, and of O₂, F₂ and Cl₂, each have a shift that is fitted to measured formation enthalpies.", "The formation energy is relative to Ti's fitted energy and Cl₂'s fitted energy.", "A real form can lie above another if it is made at high pressure or temperature. DFT can also misrank two forms, as r²SCAN puts rutile above anatase, and hcp Co above bcc.", "In our tests on five chlorides and bromides, the gap in r²SCAN with a U was up to 1.5 eV too narrow.", "r²SCAN+U+rVV10 can choose the wrong magnetic order, or give one to a crystal that really has none.", "A U can give moments to a compound with one d electron that really has none, as it does the metal SrVO₃, and VO₂, whose ions really pair."], "caution": "Some of these results are doubtful; see the notes after them.", "structure": {"cell": {"a": 6.196, "c": 5.889}, "sites": [["Ti", "2b", 0, 0, 0], ["Cl", "6g", 0.3112, 0, 0.25]], "relaxed_in": "r²SCAN+U+rVV10 (U = 1.4 eV on Ti)", "before_relaxation": {"source": "a measured one from the Crystallography Open Database", "space_group": "P6_3/mcm", "cell": {"a": 6.27, "c": 5.82}, "sites": [["Ti", "2b", 0, 0, 0], ["Cl", "6g", 0.315, 0, 0.25]]}}, "values": {"formation_energy_eV_per_atom": -1.867, "energy_above_hull_meV_per_atom": 32, "band_gap_eV": 1.62, "gap_is_direct": true, "least_direct_gap_eV": 1.62, "density_g_per_cm3": 2.62, "volume_Å3_per_atom": 24.47, "magnetic_order": "antiferromagnetic", "kind_of_order_is_decided_in_this_method": true, "net_moment_μB_per_formula_unit": 0.0, "dimensions_of_bonding": 1, "is_polar": false, "nearest_neighbours_Å": {"Ti–Cl": 2.43}, "neighbours": {"Ti": "6 Cl at 2.43 Å and 2 Ti at 2.94 Å [TiCl₆ octahedron, angles 87 to 93°]", "Cl": "2 Ti at 2.43 Å (75° apart)"}, "lowest_mixture_of_other_formulas": [{"formula": "TiCl4", "space_group": "P2/c", "share_of_atoms": 0.521, "formation_energy_eV_per_atom": -1.724, "structure_is_by_analogy": true}, {"formula": "Ti7Cl16", "space_group": "Pnnm", "share_of_atoms": 0.479, "formation_energy_eV_per_atom": -1.862, "structure_is_from": "the Materials Project"}], "energy_above_that_mixture_meV_per_atom": -77}, "measured": ["Measured at an unlisted temperature: a = 6.270 Å and c = 5.820 Å (Natta et al., Journal of Polymer Science, 1961; COD 1538355). The relaxed volume is 1.2% smaller. In the measured cell, the relaxed fractional coordinates put every atom within 0.03 Å of its measured place.", "Measured on TiCl3 (hexagonal): density 2.64 g/cm³ (298 K).", "Measured on TiCl3 (phase not stated): density 2.66 g/cm³ (298 K).", "Measured on TiCl3 (phase not stated): formation enthalpy -172.3 kcal/mol (298 K, reduction equilibria).", "Measured on TiCl3 (phase not stated): formation enthalpy -699.3 kJ/mol, or -1.812 eV/atom (298 K).", "Measured on TiCl3 (phase not stated): formation enthalpy -165 kcal/mol (298 K).", "Measured: volume 24.77 Å³/atom (diffraction)."], "repeats": [{"of": "relaxation and ground state", "report": ["VASP relaxed TiCl₃ again in r²SCAN+U+rVV10, from our DFT code's structure and magnetic order, with VASP's own PAW files. Our DFT code's values are in brackets.", "It has space group P6_3/mcm, with a = 6.196 Å (6.196 Å), c = 5.844 Å (5.889 Å), and no atom shifted by more than 0.004 Å within the cell.", "Formation energy: −1.858 eV per atom (−1.867).", "Volume: 24.28 Å³ per atom (24.47).", "Gap: 1.36 eV (1.62).", "Largest site moment: 0.70 μB (0.73).", "VASP's U acts within its atomic spheres, on other orbitals than our DFT code's, so the codes differ more than they would without a U. VASP's fitted energies for Ti and Cl were matched to our DFT code's results, so the formation energies agree partly by construction.", "The repeat ended in the magnetic order that it was started in.", "VASP can't search for the lowest filling of the d orbitals, so it was started from the one that our DFT code found, and kept that. Started from free atoms instead, it finds the same filling."], "run_times": {"this_calculation": ["The learned potential PET-OMat, finite-difference Hessian to precondition DFT's relaxation (8 atoms): 9 s on 4 vCPUs (AMD EPYC)."]}}], "notes_on_the_results": {"notes": ["Through its 6 Cl, Ti shares faces with 2 Ti.", "The strongest bonds, judged by their lengths, form chains, and the shortest contact between those is Cl–Cl at 3.70 Å.", "The crystal lies 32 meV per atom above another structure of this formula, a measured one (COD 1535654) in space group C2/m. That structure has a formation energy of −1.898 eV per atom and 24.2 Å³ per atom, and is listed with 24 atoms in its primitive cell. On its own mesh of k-points, that structure's gap is 1.8 eV in r²SCAN+U+rVV10 (a full calculation may find another magnetic order, and a gap that differs by about 1 eV).", "The TiCl₄ in the mixture lies 19 meV per atom below a measured form, which is in space group P2_1/c (COD 2201249).", "Occupations of the d shells' natural orbitals, out of 1 for each spin, with U = 1.4 eV on Ti: Ti, majority 0.94, 0.26 × 2, 0.10 × 2 and minority 0.24 × 2, 0.13, 0.09 × 2.", "The electrons with a U may settle in several states, and this is the lowest that a search found in this cell.", "The band gap is direct, at a point near k = (0.33, 0.32, 0.49). The valence bands are as high at L, to within 0.01 eV. Here k is in the reciprocal axes of the conventional cell."]}, "run_times": {"relaxation_and_ground_state": ["Our DFT code, r²SCAN+U+rVV10 single point, 2 runs (8 atoms, 4×4×4 k-mesh, spin-polarised): 20 to 92 s each on 4 vCPUs (Intel Xeon).", "Our DFT code, r²SCAN+U+rVV10 single point (16 atoms, 108 k-points, spin-polarised, light settings): 32 s on 16 vCPUs (AMD EPYC).", "Our DFT code, r²SCAN+U+rVV10 search for the lowest filling of the orbitals, 2 runs (8 atoms, 3×3×3 k-mesh, spin-polarised, light settings): 9 s to 3.8 min each on 4 vCPUs (Intel Xeon).", "Our DFT code, r²SCAN+U+rVV10 relaxation, 2 runs (8 atoms, spin-polarised): 31 s (5×5×5 k-mesh, 6 steps) and 72 s (252 k-points, 9 steps) on 16 vCPUs.", "Our DFT code, r²SCAN+U+rVV10 single point, 8 runs (light settings): from 7 s (8 atoms, 162 k-points) to 38 s (16 atoms, 81 k-points, spin-polarised) on 4 vCPUs (AMD EPYC), summing to 2.4 min.", "Our DFT code, r²SCAN+U+rVV10 single point, 5 runs (spin-polarised, light settings): from 8 s (16 atoms, 108 k-points) to 18 s (32 atoms, 72 k-points) on 16 vCPUs, summing to 58 s.", "Our DFT code, r²SCAN+U+rVV10 single point, 2 runs (16 atoms, 108 k-points, spin-polarised, light settings): 22 to 26 s each on 16 vCPUs (Intel Xeon).", "Our DFT code, r²SCAN+U+rVV10 single point, 4 runs (8 atoms, spin-polarised, light settings): from 7 s (36 k-points) to 11 s (6×6×6 k-mesh) on 4 vCPUs (Intel Xeon), summing to 37 s.", "Our DFT code, r²SCAN+U+rVV10 relaxation, 6 runs (8 atoms, spin-polarised): from 8 s (4×4×4 k-mesh, 6 steps) to 21 s (5×5×5 k-mesh, 7 steps) on 16 vCPUs (Intel Xeon), summing to 78 s.", "Our DFT code, r²SCAN+U+rVV10 single point with band energies, 4 runs (8 atoms, 252 k-points, spin-polarised): from 5 s (bands at 21 k-points) to 12 s (bands at 64 k-points) on 16 vCPUs (Intel Xeon), summing to 33 s.", "Together these used 2.1 vCPU-hours."]}}